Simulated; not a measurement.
{"formula": "BaLaBi2S6", "space_group": "P2_1/c", "property": "Bader charges", "method": {"name": "r²SCAN+rVV10, with Bader's analysis of the density", "program": "our DFT code", "known_error": "In our tests on over 100 crystals, our DFT code's and VASP's mean charges of an element differed by 0.01 e in the median, and by about 0.3 e at most, in perchlorates, where our DFT code's match a calculation with all the electrons."}, "notes": ["Sites are numbered by element in the order of the structure's list, and are given only where an element's atoms differ by 0.05 e or more.", "A Bader charge is not an oxidation state: in a salt it's usually smaller, and in an alloy it also counts how the atoms share the space.", "Our own script averages the atoms' charges, and gives any maximum of the density on a bond between two like atoms of a non-metal or metalloid to those atoms.", "The values leave out spin–orbit coupling.", "The remaining notes are on the crystal's structure and ground state.", "Without spin–orbit coupling, the gap in r²SCAN+rVV10 of a compound of Pb, Bi or Po can be far wider than the real one, as it is in PbTe and Bi₂Te₃.", "With spin–orbit coupling a gap in r²SCAN+rVV10 is usually too narrow, so it needn't be nearer the real one than the gap without."], "caution": "The crystal's structure or ground state is in some doubt; see the notes after the results.", "structure": {"cell": {"a": 4.195, "b": 14.813, "c": 16.474, "beta": 92.64}, "sites": [["Ba", "4e", 0.2454, 0.2116, 0.3301], ["La", "4e", 0.2045, 0.1265, 0.5938], ["Bi", "4e", 0.2387, 0.6265, 0.47], ["Bi", "4e", 0.2597, 0.5207, 0.7003], ["S", "4e", 0.1811, 0.5383, 0.2029], ["S", "4e", 0.205, 0.084, 0.9104], ["S", "4e", 0.2504, 0.1689, 0.1311], ["S", "4e", 0.266, 0.7086, 0.0201], ["S", "4e", 0.2759, 0.6731, 0.7812], ["S", "4e", 0.3411, 0.0123, 0.4495]], "relaxed_in": "r²SCAN+rVV10", "starting_structure": "a calculated one from the Materials Project"}, "values": {"mean_charges_e": {"Ba": 1.5, "La": 1.93, "Bi": 1.32, "S": -1.01}, "charges_of_unlike_sites_e": {"S1": -1.05, "S2": -1.07, "S3": -1.01, "S4": -1.13, "S5": -1.16, "S6": -0.65}, "mean_basin_volumes_Å3": {"Ba": 26.2, "La": 20.3, "Bi": 22.6, "S": 27.3}}, "ground_state": {"method": "r²SCAN+rVV10", "program": "our DFT code", "energy_above_hull_meV_per_atom": 0, "magnetic_order": "none"}, "notes_on_the_results": {"notes": ["The remaining notes are on the crystal's structure and ground state.", "The ground state's band edges weren't searched for again with spin–orbit coupling, so its gap with that may be too wide."]}, "run_times": {"this_property": ["Our DFT code, r²SCAN+rVV10 single point with Bader charges (40 atoms, 40 k-points): 50 s on 16 vCPUs (AMD EPYC)."]}}